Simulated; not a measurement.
{"material": "amorphous Ti₆₄B₃₀W₆", "family": "amorphous metals", "design": {"base": "Ti", "second": "W", "second_percent": 6, "third": "B", "third_percent": 30, "fourth": null, "fourth_percent": 0}, "nominal_atomic_percent": {"B": 30.0, "Ti": 64.0, "W": 6.0}, "method": "One cell of this glass, which learned potentials quenched from the melt and DFT then relaxed. One cell's values scatter about the glass's. So fast a quench leaves more disorder than a real glass has, and the composition may really crystallise or unmix. VASP then calculated the cells in r²SCAN at one k-point, without spin. A cell counts as relaxed if no force is over 0.15 eV/Å. For the moduli, our DFT code relaxed the atoms of this cell further, to a tolerance of 0.01 eV/Å, in r²SCAN at one k-point, at VASP's volume and with spin treated as in VASP. No atom moved by more than 0.01 Å. Our DFT code then relaxed the atoms again under each of six strains, at ±1%. A cell gives no moduli if an atom then moves by over 0.15 Å. One k-point is coarse for a metal, so a finer mesh could move the moduli either way. The moduli are Voigt's averages, an upper bound. Neighbours are counted within the mean of their solid-angle shells (but within 0.4 Å of the sum of their covalent radii for a pair of B or P with B, Si, P or Ge), and their means are over the atoms. The mean bond length averages each kind of bond's median. The formation energy is from the elements' crystals and molecules, whose runs had their own cutoff and k-meshes, with no correction.", "check_against_measurements": {"summary": "Against measurements on amorphous metals, this method's mean error, and its root-mean-square error in a change, were: density 3% high and 9% (31 cases); Young's modulus 9% low and 17% (58 cases, and 2 with no value). Over amorphous materials of all sorts, they were 1% high and 2% for 50 bond lengths, and 1% high and 13% for 53 coordination numbers. No formation energy or thermal conductivity was compared. Magnetisations were compared almost only for alloys rich in Fe, Co and Ni. The spins start parallel, so a dilute alloy can keep a moment here and really be no ferromagnet, as Co₄₅Y₅₅ did, with 0.12 T. Moduli for which DFT relaxed the atoms under strain, as here, weren't compared with measurements. In those that were, a learned potential proposed how the atoms shift, which relaxes them less fully, and so gives stiffer values. So this record's method is probably further below measured moduli, on average, than that comparison shows.", "properties": {"density": {"bar": "missed, with an error in a change of 9%, against a bar of 5.5% and 80% for predicting no change", "least_change_taken_as_resolved": "10%"}, "Young's modulus": {"bar": "unchecked", "least_change_taken_as_resolved": "22%"}}}, "atoms_in_the_cell": {"B": 30, "Ti": 64, "W": 6}, "density_g_per_cm3": 5.54, "youngs_modulus_gpa": 168.231, "mean_coordination": 11.68, "mean_bond_length_angstrom": 2.668, "formation_energy_ev_per_atom": -0.274, "bulk_modulus_gpa": 149.653, "shear_modulus_gpa": 64.081, "failures": [], "structure_from_the_learned_potential": {"cubic_cell_side_angstrom": 11.066, "positions_angstrom": {"B": [[4.235, 1.182, 1.119], [2.382, 10.784, 9.25], [10.194, 1.128, 10.175], [5.543, 11.01, 4.311], [9.649, 6.475, 9.857], [4.064, 6.799, 2.777], [3.629, 9.975, 8.178], [8.44, 3.532, 6.294], [5.934, 4.084, 2.245], [5.164, 10.906, 7.877], [11.042, 5.542, 9.542], [4.421, 5.7, 7.295], [7.766, 8.582, 7.682], [9.391, 2.281, 0.088], [9.511, 0.015, 9.115], [10.973, 0.359, 6.167], [7.679, 7.852, 4.443], [9.043, 2.61, 4.918], [9.66, 8.78, 0.902], [6.533, 8.3, 1.741], [1.359, 1.312, 6.198], [9.71, 0.281, 2.707], [2.643, 8.778, 5.084], [0.866, 6.048, 4.337], [2.851, 5.115, 6.928], [6.827, 0.384, 10.66], [7.381, 7.159, 2.833], [7.91, 5.208, 5.965], [8.153, 6.138, 4.477], [1.887, 8.519, 0.776]], "Ti": [[7.215, 9.758, 5.776], [6.291, 7.008, 6.399], [9.458, 2.75, 2.454], [0.154, 9.77, 2.112], [2.493, 10.677, 0.773], [3.626, 4.552, 2.969], [7.041, 2.288, 0.967], [4.404, 3.504, 0.588], [10.638, 2.843, 6.655], [11.022, 3.207, 9.502], [3.036, 7.628, 7.244], [4.326, 9.975, 5.956], [7.747, 0.761, 3.79], [3.401, 1.115, 7.673], [7.299, 10.743, 8.563], [3.674, 10.467, 3.169], [4.283, 8.558, 1.054], [6.823, 4.424, 10.385], [2.514, 1.848, 10.256], [9.859, 9.937, 4.719], [9.113, 8.693, 9.659], [5.123, 2.051, 3.086], [8.757, 1.035, 6.542], [0.586, 4.838, 2.501], [1.93, 3.184, 7.591], [2.809, 8.503, 9.773], [6.509, 4.259, 7.55], [7.452, 6.687, 9.043], [5.748, 1.989, 9.318], [0.7, 5.57, 6.77], [0.31, 10.022, 10.315], [1.614, 9.962, 7.099], [1.483, 10.653, 4.416], [0.228, 1.409, 1.023], [3.243, 6.388, 4.979], [2.212, 5.698, 9.139], [6.713, 9.037, 10.778], [8.843, 0.015, 0.493], [1.477, 4.11, 0.303], [2.027, 7.811, 2.927], [0.191, 7.154, 0.284], [5.991, 1.404, 6.27], [9.936, 4.763, 4.801], [5.451, 8.442, 3.738], [10.872, 1.568, 4.186], [5.858, 5.716, 4.059], [2.994, 6.262, 0.696], [1.683, 3.736, 4.92], [0.198, 7.602, 8.397], [7.067, 3.47, 4.465], [4.393, 3.828, 5.827], [8.431, 2.255, 9.113], [5.481, 8.693, 8.373], [4.128, 3.931, 8.83], [6.038, 10.731, 1.747], [9.306, 4.91, 8.024], [9.881, 7.206, 3.173], [9.124, 7.322, 6.265], [3.364, 1.423, 4.988], [5.718, 6.212, 1.318], [2.405, 2.104, 2.373], [9.64, 4.624, 0.151], [4.641, 10.854, 10.17], [8.066, 4.974, 2.364]], "W": [[8.252, 9.327, 2.644], [0.632, 7.949, 5.426], [8.328, 7.033, 0.68], [4.892, 6.354, 9.468], [9.816, 9.722, 7.382], [0.443, 0.92, 8.343]]}}, "structure_relaxed_by_dft": {"cubic_cell_side_angstrom": 11.041, "positions_angstrom": {"B": [[5.053, 1.293, 0.449], [2.366, 10.802, 9.172], [10.087, 1.164, 10.167], [5.398, 10.907, 4.201], [9.542, 6.303, 9.934], [4.05, 6.834, 2.823], [3.565, 9.959, 8.092], [8.383, 3.588, 6.151], [5.862, 3.999, 2.42], [5.109, 10.861, 7.779], [11.041, 5.549, 9.606], [4.442, 5.806, 7.385], [7.692, 8.652, 7.62], [9.292, 2.36, 0.064], [9.492, 10.941, 9.264], [10.89, 0.397, 6.141], [7.964, 8.066, 4.4], [8.957, 2.696, 4.76], [9.73, 8.775, 0.907], [6.531, 8.214, 1.748], [1.294, 1.362, 6.182], [9.665, 0.22, 2.714], [2.481, 8.74, 5.184], [0.853, 5.97, 4.442], [2.87, 5.143, 7.034], [6.518, 0.43, 10.821], [7.457, 7.126, 2.878], [7.811, 5.261, 5.809], [8.128, 6.311, 4.455], [1.984, 8.694, 0.937]], "Ti": [[7.178, 9.826, 5.735], [6.24, 7.004, 6.331], [9.441, 2.661, 2.443], [0.255, 9.789, 2.105], [2.874, 10.924, 0.916], [3.613, 4.515, 3.003], [7.049, 2.374, 1.031], [4.572, 3.633, 0.519], [10.503, 2.787, 6.62], [10.895, 3.224, 9.482], [2.885, 7.611, 7.295], [4.256, 9.885, 5.904], [7.625, 0.729, 3.685], [3.333, 1.164, 7.542], [7.211, 10.675, 8.629], [3.47, 9.874, 3.238], [4.281, 8.461, 1.093], [7.318, 4.418, 10.179], [2.686, 1.899, 10.158], [9.833, 9.825, 4.7], [9.085, 8.69, 9.674], [4.975, 1.891, 2.79], [8.573, 1.068, 6.321], [0.659, 4.697, 2.605], [1.803, 3.226, 7.651], [2.824, 8.532, 9.831], [6.543, 4.228, 7.45], [7.504, 6.731, 8.856], [5.753, 1.992, 9.267], [0.682, 5.56, 6.845], [0.362, 10.05, 10.362], [1.555, 9.989, 7.071], [1.421, 10.622, 4.437], [0.316, 1.543, 0.863], [3.318, 6.485, 5.045], [2.222, 5.736, 9.204], [6.571, 8.901, 10.704], [8.747, 0.038, 0.496], [1.538, 4.13, 0.247], [1.805, 7.506, 2.948], [0.252, 7.219, 0.319], [5.829, 1.327, 6.187], [9.899, 4.785, 4.81], [5.599, 8.389, 3.801], [10.837, 1.57, 4.17], [5.872, 5.659, 4.128], [3.132, 6.224, 0.66], [1.703, 3.69, 4.979], [0.167, 7.598, 8.413], [6.812, 3.258, 4.499], [4.356, 3.852, 5.846], [8.431, 2.136, 8.934], [5.387, 8.612, 8.242], [4.146, 3.978, 8.784], [5.885, 10.545, 1.813], [9.275, 4.922, 7.95], [9.9, 7.182, 3.138], [9.103, 7.351, 6.286], [3.365, 1.371, 4.826], [5.765, 6.095, 1.396], [2.208, 2.188, 2.48], [9.822, 4.636, 0.456], [4.601, 10.703, 9.958], [8.057, 4.932, 2.495]], "W": [[8.265, 9.31, 2.544], [0.547, 7.868, 5.523], [8.313, 7.025, 0.674], [5.044, 6.356, 9.652], [9.713, 9.825, 7.384], [0.417, 0.907, 8.377]]}}, "run_times": ["tight r²SCAN relaxation in our DFT code, 6 runs (100 atoms): 23 to 99 s each on 16 vCPUs (AMD EPYC, Intel Xeon).", "r²SCAN relaxations in our DFT code at a strain of each sign, 25 runs (100 atoms): 38 to 122 s each on 16 vCPUs (AMD EPYC, Intel Xeon)."]}